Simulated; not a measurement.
{"formula": "MnInAlTe4", "space_group": "I-4", "property": "phonon spectrum", "method": {"name": "harmonic phonons by finite displacements in r²SCAN+rVV10", "program": "The DFT code for the forces and phonopy 4.13 for the interpolation, with our own scripts for the force constants and sums", "known_error": "In our tests of r²SCAN on magnetic insulators, mostly with a U, the highest optical frequency at Γ, without any longitudinal shift, was typically 1% from the measured one and at worst 35% (17 crystals), and the entropy, which lacks the spins' part, up to 22% too low (4)."}, "notes": ["The force constants are from frozen waves at 8 distinct wavevectors, on a superlattice that is at least 12 Å across.", "Its magnetic state has less symmetry than its space group, as has any distortion that comes with it, which can split modes, and where it makes two kinds of one named point, the softer is listed.", "The LO–TO splitting is from Born charges and ε∞ found by perturbation theory with PBEsol+U, on the crystal as relaxed in PBEsol+U, with a U of 3.9 eV on Mn, so the longitudinal modes and the highest frequency are less sure than the rest.", "The optical frequencies at Γ are without the shift of the longitudinal modes.", "The sums over the modes are given whether or not the crystal survives to each temperature, and leave out anharmonicity, thermal expansion and the spins' part.", "An instability between the calculated wavevectors could be missed, as could a weak one to a uniform strain.", "The Debye temperature is that of a Debye spectrum with the same mean frequency, and can lie far from the usual one, which rests on the sound waves.", "The dispersion's lines are in the reciprocal axes of the conventional cell, and run from Γ up to the wave that doubles the primitive cell. A point with * is interpolated, which is least sure for the lowest branches, and can make a real mode imaginary. At ζ = 0 the longitudinal modes have their shift for that direction. The moments make some equivalent directions unlike. Each line is only one of those, and its indices don't say which.", "Wavevectors q are in the reciprocal axes of the conventional cell.", "The values leave out spin–orbit coupling.", "The remaining notes are on the crystal's structure and ground state.", "Without a U, the gap in r²SCAN+rVV10 of a compound with moments on an open d shell can be several times too narrow.", "With spin–orbit coupling a gap in r²SCAN+rVV10 is usually too narrow, so it needn't be nearer the real one than the gap without.", "r²SCAN+rVV10 can choose the wrong magnetic order, or give one to a crystal that really has none."], "values": {"has_imaginary_modes": false, "highest_frequency_cm-1": 327, "optical_frequencies_at_gamma_cm-1": [53, 53, 64, 72, 72, 90, 97, 124, 140, 164, 164, 174, 182, 182, 200, 270, 314, 314], "highest_longitudinal_frequency_at_gamma_cm-1": 324, "frequencies_at_zone_boundary_cm-1": {"q = (1/2, 1/2, 0)": [31, 37, 43, 43, 49, 52, 66, 68, 93, 110, 128, 131, 163, 167, 175, 182, 186, 201, 272, 317, 327], "q = (1/2, 0, 1/2)": [34, 42, 47, 54, 56, 60, 67, 71, 87, 103, 115, 133, 167, 167, 171, 187, 189, 196, 267, 319, 323], "q = (0, 0, 1)": [42, 42, 48, 53, 53, 56, 56, 64, 76, 100, 126, 137, 164, 164, 175, 184, 184, 208, 285, 322, 322]}, "dispersion_cm-1": {"(ζ, 0, 0)": {"ζ = 0": [0, 0, 0, 53, 54, 64, 72, 72, 90, 97, 124, 140, 164, 166, 174, 182, 191, 200, 270, 314, 324], "ζ = 1/4*": [24, 29, 35, 51, 55, 60, 70, 72, 90, 96, 123, 137, 166, 168, 171, 184, 191, 198, 267, 316, 323], "ζ = 1/2*": [39, 40, 47, 48, 59, 63, 65, 71, 86, 102, 118, 131, 167, 170, 170, 186, 190, 196, 268, 319, 323], "ζ = 3/4*": [42, 44, 47, 54, 55, 59, 62, 64, 81, 103, 123, 130, 165, 168, 173, 185, 186, 202, 278, 321, 322], "ζ = 1": [42, 42, 48, 53, 53, 56, 56, 64, 76, 100, 126, 137, 164, 164, 175, 184, 184, 208, 285, 322, 322]}, "(ζ, ζ, 0)": {"ζ = 0": [0, 0, 0, 53, 54, 64, 72, 72, 90, 97, 124, 140, 164, 166, 174, 182, 191, 200, 270, 314, 324], "ζ = 1/8*": [16, 20, 28, 53, 55, 60, 71, 72, 90, 97, 124, 139, 164, 167, 173, 182, 191, 199, 268, 315, 323], "ζ = 1/4*": [28, 39, 46, 48, 53, 54, 64, 71, 90, 99, 125, 136, 165, 170, 171, 183, 190, 198, 268, 318, 322], "ζ = 3/8*": [34, 39, 45, 47, 50, 55, 59, 71, 92, 106, 128, 132, 164, 168, 173, 183, 187, 200, 270, 318, 325], "ζ = 1/2": [31, 37, 43, 43, 49, 52, 66, 68, 93, 110, 128, 131, 163, 167, 175, 182, 186, 201, 272, 317, 327]}, "(0, 0, ζ)": {"ζ = 0": [0, 0, 0, 53, 53, 66, 72, 72, 91, 97, 124, 140, 164, 164, 179, 182, 182, 208, 281, 314, 314], "ζ = 1/4*": [14, 14, 21, 53, 53, 63, 70, 70, 87, 100, 126, 138, 164, 164, 179, 182, 182, 208, 281, 315, 315], "ζ = 1/2*": [26, 26, 41, 53, 53, 57, 66, 66, 82, 102, 129, 134, 164, 164, 177, 183, 183, 208, 283, 318, 318], "ζ = 3/4*": [37, 37, 50, 53, 53, 57, 60, 60, 78, 101, 127, 135, 164, 164, 176, 184, 184, 208, 284, 320, 320], "ζ = 1": [42, 42, 48, 53, 53, 56, 56, 64, 76, 100, 126, 137, 164, 164, 175, 184, 184, 208, 285, 322, 322]}}, "density_of_states": {"bin_width_cm-1": 20, "percent_of_modes": [0, 7, 20, 10, 5, 5, 8, 0, 14, 13, 2, 0, 0, 5, 0, 4, 6]}, "mean_frequency_cm-1": 136, "mean_frequency_by_element_cm-1": {"Mn": 155, "In": 116, "Al": 277, "Te": 100}, "debye_temperature_of_the_mean_frequency_K": 260, "widest_gap_cm-1": 58, "branch_groups": [{"branches": 12, "range_cm-1": [0, 140], "kinetic_energy_percent": {"Te": 79, "In": 12}}, {"branches": 6, "range_cm-1": [163, 208], "kinetic_energy_percent": {"Te": 38, "Mn": 36, "In": 26}}, {"branches": 1, "range_cm-1": [266, 285], "kinetic_energy_percent": {"Al": 87, "Te": 11}}, {"branches": 2, "range_cm-1": [314, 327], "kinetic_energy_percent": {"Al": 89, "Te": 10}}], "zero_point_energy_meV_per_atom": 25.2, "vibrational_free_energy_meV_per_atom": {"50 K": 24, "100 K": 17, "200 K": -10, "298 K": -48, "600 K": -209, "1000 K": -481}, "vibrational_entropy_J_per_K_mol_atoms": {"50 K": 8.1, "100 K": 18.3, "200 K": 32.5, "298 K": 41.8, "600 K": 58.8, "1000 K": 71.4}, "isochoric_heat_capacity_J_per_K_mol_atoms": {"50 K": 11.2, "100 K": 18.0, "200 K": 22.5, "298 K": 23.8, "600 K": 24.6, "1000 K": 24.8}, "isochoric_specific_heat_at_298_K_J_per_g_K": 0.235, "mean_on_site_force_constant_N_per_m": {"Mn": 89, "In": 116, "Al": 132, "Te": 103}, "rms_displacement_along_one_axis_at_298_K_Å": {"Mn": 0.132, "In": 0.126, "Al": 0.126, "Te": 0.125}, "rms_displacement_along_one_axis_at_0_K_Å": {"Mn": 0.052, "In": 0.043, "Al": 0.056, "Te": 0.043}, "rms_displacement_by_axis_at_298_K_Å": {"Mn": {"c": 0.135, "perpendicular to c": 0.131}, "In": {"c": 0.127, "perpendicular to c": 0.125}, "Al": {"c": 0.116, "perpendicular to c": 0.13}, "Te": {"c": 0.123, "perpendicular to c": 0.125}}}, "structure": {"cell": {"a": 6.228, "c": 11.97}, "sites": [["Mn", "2a", 0, 0, 0], ["In", "2b", 0, 0, 0.5], ["Al", "2c", 0, 0.5, 0.25], ["Te", "8g", 0.2363, 0.2533, 0.8603]], "relaxed_in": "r²SCAN+rVV10", "starting_structure": "a calculated one, made by putting other elements into a structure from the Materials Project or the Crystallography Open Database and relaxing it with the learned potential PET-OMat"}, "ground_state": {"method": "r²SCAN+rVV10", "program": "dft", "energy_above_hull_meV_per_atom": 0, "magnetic_order": "antiferromagnetic"}, "notes_on_the_results": {"notes": ["The zone's boundary is listed only where a wave doubles the cell. The softest mode there has 69% of its kinetic energy on Te and 18% on In.", "The forces are those of its calculated antiferromagnetic order at 0 K."]}, "run_times": {"this_property": ["r²SCAN+rVV10 single point, 190 runs (spin-polarised): from 17 s (14 atoms, 96 k-points) to 75 s (28 atoms, 48 k-points) on 16 vCPUs (AMD EPYC), summing to 2.4 h.", "PBEsol+U single point (14 atoms, 24 k-points, spin-polarised): 19 s on 4 vCPUs (AMD EPYC).", "PBEsol+U single point (14 atoms, 90 k-points, spin-polarised): 21 s on 16 vCPUs (AMD EPYC).", "PBEsol+U relaxation (14 atoms, 24 k-points, spin-polarised, 5 steps): 13 s on 16 vCPUs (AMD EPYC).", "PBEsol+U single point with band energies, 2 runs (14 atoms, 90 k-points, spin-polarised): 31 s (bands at 14 k-points) and 65 s (bands at 113 k-points) on 16 vCPUs (AMD EPYC).", "PBEsol+U DFPT permittivity and Born charges with their ground state (14 atoms, 60 k-points, further k-points of its own for the field's response, spin-polarised): 5.9 min on 16 vCPUs (AMD EPYC).", "phonopy, phonon spectrum and thermal properties from given force constants (7 atoms): 2 s on 4 vCPUs (Intel Xeon).", "phonopy, phonon density of states from given force constants (7 atoms): 2 s on 4 vCPUs (Intel Xeon).", "phonopy, phonon dispersion from given force constants (7 atoms): 2 s on 4 vCPUs (Intel Xeon).", "Together these used 41 vCPU-hours."]}}